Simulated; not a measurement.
{"material": "amorphous SiO₂/largely crystalline HfO₂ with an oxide layer of V, at 10.9×10¹⁴ cations/cm²", "family": "thinner and thicker dipole layers between amorphous silica and largely crystalline hafnia", "design": {"dopant": "V", "codopant": null, "share": 50, "cations": 12}, "added_cations_1e14_per_cm2": {"V": 10.88}, "method": "Learned potentials made this structure. NEP89 quenched the two films, and PET-MAD relaxed them, and then, with every mass set to 25 u, melted the middle of the stack at 5000 K, held it at 3200 K for 4.5 ps, cooled it to 1400 K in 9 ps and then to 100 K, and relaxed it. r²SCAN at 500 eV (PAW, Γ point, dipole correction) then relaxed it for up to 12 steps, towards 0.12 eV/Å. Atoms tagged 0 stayed where the potentials put them, and those tagged 2 moved as one body. The undoped stacks' and crystalline oxides' values were calculated beforehand in the DFT code, with the same PAW files. A threshold shift is the vacuum step of a blank, which is the same stack with a layer of HfO₂, less this stack's. Each film's order is measured by the strongest Bragg peak of its outermost 12 cations, which is 1 in a perfect crystal. With only that many atoms, even a glass has a sizeable peak by chance. They are mostly atoms that are held during the melt, so either film can be less ordered nearer the layer. A cell counts only if a chain of bonds to oxygen joins the silica to the hafnia. By our own rule, a bond is within 1.25 times the sum of two covalent radii, or 3.1 Å for Ag, Cd, Hg, Tl, Pb, Bi and Po. This test wasn't applied to the blank's cells, or to those of the check against measurements. The blank's layer has as many cations as this one. What HSE06 adds to the blank is taken from a blank with eight.", "check_against_measurements": "At this dose the method failed its check. With La, Al and Y, mean shifts from the blank were 0.37 V off, where predicting no shift gives 0.29, though the three came out in the measured order. From the stack with no layer, which wasn't the check's zero, they were 0.20 V off. The measured values were interpolated or scaled from other doses, and the other elements and quantities are unchecked at this one. No measured shift was compared for V.", "limits": "There is no silicon channel, gate metal or fixed charge, and the layer was put at the interface by hand. The potentials have no explicit long-range electrostatics. PET-MAD's energies favour large dipoles more than r²SCAN's do, so it probably exaggerates differences between layers. The slab's free faces can set its gap. The melt's height is fixed by an assumed volume for each oxide, which the added thickness mostly repeats.", "zero_of_the_shifts": "The blank only adds HfO₂ to HfO₂, which should shift nothing, yet its vacuum step lies 0.41 ± 0.05 V from that of the stack with no layer, for an unknown cause. So the zero of these shifts is unsure by about that much, and those from the blank were mostly more negative than the measured ones.", "threshold_shift_of_all_cells_V": {"mean": -0.652, "standard_error": 0.079, "cells": 111, "mean_from_the_stack_with_no_layer": -0.259}, "r2SCAN": {"vacuum_step_hafnia_less_silica_eV": -0.841, "slab_gap_eV": 1.769, "highest_filled_state_shares": {"O": 0.95, "Si": 0.0, "Hf": 0.04, "V": 0.01}, "lowest_empty_state_shares": {"O": 0.27, "Si": 0.01, "Hf": 0.0, "V": 0.72}, "threshold_shift_V": -0.498, "largest_force_left_eV_per_angstrom": 0.333, "dopants": {"V": {"effective_coordination_number": 3.91, "oxygen_bond_angstrom": 1.717, "share_of_its_oxygens_on_Si": 0.15, "share_of_its_oxygens_on_Hf": 0.51}}, "strongest_Bragg_peak_of_the_outermost": {"Hf": 1.0, "Si": 0.56}, "fewest_bonds_to_cut_to_part_the_films": 4, "Si_O_Si_bridges": 44, "oxygens_on_one_Si": 8, "O_O_bonds": 0}, "structure_from_the_learned_potentials": {"cell_angstrom": [10.5, 10.5, 32.0], "elements": "O O O O O O O O O O Si O O Si O Si O Si Si Si O O Si O Si Si O O O O O O O O O Si Si Si Si O O O O Si Si Si Si O O O O O O Si O Si Si Si O Si Si O O O Si O O O O O O O Hf O O Hf O O O Hf Hf O Hf O Hf Hf Hf Hf O Hf O O Hf O O O Hf Hf Hf O O O O O O O O O O O O Hf Hf O Hf Hf O O O Hf O O Hf O O O O O Hf O O O O O O Hf O O Hf O O O O Hf V O O O V V V O O O O O O O O O V O V O O V O O O O O O O O O O V O O V V O V O O V", "tags": "000000101001100110010111001110000001011111110011010100101011101010111111111211222211112211212122112222211112221211221211111121212122122122112222111111111111111111111111111111111111111111", "positions_angstrom": [[5.554, 1.892, 6.331], [6.562, 4.452, 5.823], [10.26, 9.547, 7.769], [0.335, 1.472, 8.887], [4.855, 10.169, 7.696], [3.696, 0.195, 5.355], [9.843, 3.761, 11.583], [0.95, 10.071, 5.442], [8.187, 10.384, 14.722], [6.982, 8.707, 7.797], [5.445, 3.518, 6.625], [3.103, 7.448, 13.621], [4.816, 0.807, 11.489], [2.313, 3.588, 6.259], [0.058, 5.784, 8.034], [3.312, 7.192, 9.423], [1.664, 4.864, 12.485], [0.138, 5.9, 6.42], [1.889, 1.726, 8.491], [3.397, 8.46, 12.388], [4.656, 7.613, 8.601], [2.74, 5.614, 9.353], [9.852, 1.18, 17.395], [0.232, 8.2, 12.52], [2.177, 0.62, 5.815], [10.296, 10.442, 9.097], [7.068, 4.211, 12.086], [2.253, 9.661, 12.346], [8.12, 1.896, 11.527], [8.821, 9.131, 5.738], [3.919, 3.954, 6.168], [5.776, 3.847, 8.215], [0.394, 7.495, 6.07], [2.238, 0.575, 7.424], [6.264, 9.827, 5.555], [5.722, 9.983, 11.561], [7.304, 8.705, 6.183], [3.972, 2.032, 10.884], [1.166, 6.204, 9.151], [0.467, 0.169, 16.849], [8.852, 0.01, 9.852], [6.06, 5.527, 10.157], [3.4, 7.686, 10.964], [3.074, 4.111, 12.722], [7.601, 5.665, 6.265], [6.919, 4.729, 9.019], [8.572, 0.381, 11.426], [3.361, 3.776, 14.257], [7.612, 5.646, 7.888], [5.116, 3.139, 10.611], [9.173, 5.46, 5.819], [9.979, 0.108, 12.24], [2.057, 3.175, 7.806], [10.387, 9.056, 6.226], [0.77, 9.713, 10.205], [5.102, 0.3, 6.211], [5.632, 4.493, 11.352], [5.566, 8.991, 8.561], [1.836, 7.687, 8.824], [0.712, 9.621, 11.813], [8.279, 3.454, 11.281], [7.103, 7.134, 5.728], [4.176, 5.318, 18.754], [1.957, 2.213, 5.393], [0.198, 5.092, 11.866], [1.336, 4.87, 5.909], [5.79, 9.389, 10.072], [4.376, 4.992, 12.237], [2.963, 2.69, 11.958], [0.362, 6.003, 10.538], [3.008, 1.596, 9.658], [7.274, 10.094, 12.0], [2.978, 3.013, 22.096], [2.103, 3.133, 20.299], [8.716, 7.126, 23.006], [1.33, 7.25, 25.113], [6.582, 3.079, 21.54], [8.216, 4.541, 22.616], [8.33, 5.884, 26.588], [10.08, 4.585, 26.217], [4.832, 2.001, 25.116], [4.832, 5.882, 26.585], [10.209, 5.121, 22.654], [8.244, 1.642, 23.08], [10.394, 5.33, 19.052], [8.184, 10.191, 19.945], [6.578, 9.834, 26.215], [6.583, 4.588, 26.216], [1.76, 4.584, 22.588], [6.313, 1.083, 22.452], [6.579, 8.361, 24.823], [2.811, 9.03, 18.763], [1.329, 1.999, 25.117], [1.559, 4.602, 18.299], [1.329, 8.69, 26.638], [8.328, 0.632, 26.592], [4.432, 9.771, 20.353], [10.164, 8.189, 22.151], [10.078, 9.836, 26.216], [3.081, 3.111, 24.831], [10.08, 3.111, 24.829], [8.327, 8.691, 26.635], [4.834, 3.441, 26.642], [2.399, 6.501, 20.395], [8.959, 9.822, 21.792], [6.734, 5.952, 20.833], [4.283, 4.587, 22.026], [4.827, 0.632, 26.587], [10.08, 8.361, 24.826], [3.08, 8.362, 24.825], [3.056, 8.67, 21.491], [8.33, 7.249, 25.11], [3.045, 6.307, 22.305], [4.272, 9.545, 16.108], [4.829, 7.25, 25.111], [3.081, 4.585, 26.218], [1.563, 1.746, 23.0], [1.331, 5.88, 26.586], [4.934, 10.022, 22.457], [6.207, 5.163, 22.552], [1.2, 7.051, 23.017], [1.856, 8.524, 15.85], [2.376, 10.201, 16.924], [4.907, 6.817, 22.994], [8.331, 3.442, 26.642], [6.378, 0.188, 20.595], [10.077, 5.832, 24.63], [0.796, 7.075, 18.394], [8.33, 1.999, 25.117], [4.673, 2.089, 23.047], [1.329, 3.439, 26.645], [3.072, 0.583, 24.631], [8.725, 4.159, 19.831], [3.08, 5.834, 24.631], [10.076, 0.583, 24.632], [2.801, 10.307, 22.695], [4.83, 8.69, 26.639], [6.577, 0.584, 24.631], [10.116, 1.01, 22.353], [0.849, 9.771, 22.793], [1.327, 0.631, 26.59], [6.582, 5.834, 24.628], [6.583, 3.112, 24.828], [3.078, 9.837, 26.216], [5.68, 10.052, 16.799], [6.991, 3.817, 16.626], [8.195, 7.946, 13.496], [3.088, 6.109, 16.29], [8.089, 8.849, 15.09], [3.128, 4.899, 17.648], [2.243, 7.093, 15.134], [9.084, 2.035, 16.25], [9.674, 5.831, 12.906], [8.729, 0.3, 18.168], [7.646, 6.242, 15.451], [0.756, 6.466, 14.707], [10.09, 3.166, 21.919], [5.228, 7.925, 19.888], [6.596, 6.346, 17.978], [9.206, 5.459, 17.476], [9.815, 7.363, 13.702], [0.079, 2.276, 18.413], [7.415, 2.313, 15.774], [1.214, 3.24, 15.799], [0.62, 0.772, 20.512], [8.361, 3.23, 21.179], [4.906, 9.026, 12.585], [2.827, 1.097, 15.534], [6.141, 1.118, 16.176], [8.049, 3.819, 9.711], [2.552, 1.114, 18.402], [3.706, 3.393, 16.967], [10.197, 6.131, 20.939], [6.91, 8.83, 16.447], [8.653, 1.58, 20.632], [5.311, 10.204, 18.414], [7.614, 5.45, 16.844], [0.433, 8.649, 20.318], [7.374, 2.625, 14.241], [1.43, 1.807, 19.465], [2.723, 2.806, 15.595], [7.912, 8.171, 19.656], [1.736, 7.874, 19.564], [3.282, 0.906, 21.062], [9.689, 8.277, 15.338], [6.61, 7.069, 19.571]]}, "structure_after_r2SCAN": {"cell_angstrom": [10.5, 10.5, 32.0], "elements": "O O O O O O O O O O Si O O Si O Si O Si Si Si O O Si O Si Si O O O O O O O O O Si Si Si Si O O O O Si Si Si Si O O O O O O Si O Si Si Si O Si Si O O O Si O O O O O O O Hf O O Hf O O O Hf Hf O Hf O Hf Hf Hf Hf O Hf O O Hf O O O Hf Hf Hf O O O O O O O O O O O O Hf Hf O Hf Hf O O O Hf O O Hf O O O O O Hf O O O O O O Hf O O Hf O O O O Hf V O O O V V V O O O O O O O O O V O V O O V O O O O O O O O O O V O O V V O V O O V", "tags": "000000101001100110010111001110000001011111110011010100101011101010111111111211222211112211212122112222211112221211221211111121212122122122112222111111111111111111111111111111111111111111", "positions_angstrom": [[5.554, 1.892, 6.331], [6.562, 4.452, 5.823], [10.26, 9.547, 7.769], [0.335, 1.472, 8.887], [4.855, 10.169, 7.696], [3.696, 0.195, 5.355], [9.784, 3.924, 11.714], [0.95, 10.071, 5.442], [7.817, 10.503, 14.564], [6.982, 8.707, 7.797], [5.445, 3.518, 6.625], [3.085, 7.661, 13.697], [4.846, 0.861, 11.454], [2.313, 3.588, 6.259], [0.058, 5.784, 8.034], [3.302, 7.218, 9.446], [1.68, 4.906, 12.55], [0.138, 5.9, 6.42], [1.889, 1.726, 8.491], [3.402, 8.566, 12.388], [4.656, 7.613, 8.601], [2.727, 5.642, 9.406], [10.036, 1.54, 17.886], [0.196, 8.34, 12.508], [2.177, 0.62, 5.815], [10.296, 10.442, 9.097], [7.018, 4.24, 12.131], [2.27, 9.776, 12.316], [8.135, 1.971, 11.57], [8.821, 9.131, 5.738], [3.919, 3.954, 6.168], [5.776, 3.847, 8.215], [0.394, 7.495, 6.07], [2.238, 0.575, 7.424], [6.264, 9.827, 5.555], [5.746, 10.034, 11.538], [7.304, 8.705, 6.183], [3.951, 2.08, 10.92], [1.152, 6.225, 9.177], [0.635, 0.464, 17.433], [8.854, 0.064, 9.845], [6.06, 5.542, 10.155], [3.381, 7.75, 10.984], [3.088, 4.157, 12.82], [7.601, 5.665, 6.265], [6.919, 4.729, 9.019], [8.588, 0.461, 11.413], [3.356, 3.89, 14.376], [7.612, 5.646, 7.888], [5.062, 3.208, 10.611], [9.173, 5.46, 5.819], [10.018, 0.249, 12.205], [2.057, 3.175, 7.806], [10.387, 9.056, 6.226], [0.774, 9.72, 10.192], [5.102, 0.3, 6.211], [5.602, 4.54, 11.367], [5.566, 8.991, 8.561], [1.827, 7.703, 8.83], [0.725, 9.727, 11.801], [8.263, 3.534, 11.342], [7.103, 7.134, 5.728], [4.035, 5.948, 18.949], [1.957, 2.213, 5.393], [0.214, 5.213, 11.968], [1.336, 4.87, 5.909], [5.789, 9.406, 10.065], [4.372, 5.038, 12.289], [3.007, 2.719, 12.068], [0.362, 6.06, 10.586], [2.96, 1.637, 9.711], [7.3, 10.14, 11.958], [3.076, 3.563, 22.575], [2.215, 3.753, 20.736], [8.888, 7.697, 23.569], [1.44, 7.811, 25.708], [6.729, 3.691, 22.144], [8.358, 5.13, 23.178], [8.44, 6.446, 27.184], [10.19, 5.146, 26.812], [4.942, 2.562, 25.711], [4.942, 6.443, 27.18], [10.319, 5.741, 23.24], [8.373, 2.203, 23.651], [10.553, 6.071, 19.594], [8.113, 10.807, 20.43], [6.688, 10.395, 26.81], [6.693, 5.15, 26.811], [1.855, 5.114, 23.148], [6.412, 1.728, 23.086], [6.688, 8.922, 25.418], [3.156, 9.59, 19.297], [1.439, 2.56, 25.712], [1.462, 5.092, 18.606], [1.439, 9.251, 27.233], [8.438, 1.193, 27.187], [4.585, 10.445, 20.906], [10.291, 8.78, 22.646], [10.188, 10.397, 26.811], [3.191, 3.672, 25.426], [10.19, 3.672, 25.424], [8.437, 9.252, 27.23], [4.943, 4.002, 27.237], [2.68, 7.071, 21.052], [9.096, 10.406, 22.203], [6.84, 6.491, 21.404], [4.404, 5.108, 22.613], [4.936, 1.193, 27.183], [10.19, 8.922, 25.421], [3.19, 8.923, 25.421], [3.134, 9.41, 21.91], [8.439, 7.81, 25.705], [3.165, 6.774, 22.978], [4.625, 10.202, 16.946], [4.939, 7.811, 25.706], [3.191, 5.146, 26.813], [1.691, 2.313, 23.562], [1.441, 6.442, 27.181], [5.002, 10.622, 23.019], [6.34, 5.694, 23.14], [1.317, 7.617, 23.602], [2.221, 9.032, 16.051], [2.567, 10.599, 17.453], [5.02, 7.352, 23.587], [8.441, 4.003, 27.237], [6.422, 0.976, 21.241], [10.187, 6.394, 25.225], [1.213, 7.647, 18.974], [8.44, 2.56, 25.712], [4.747, 2.673, 23.643], [1.439, 4.0, 27.24], [3.182, 1.144, 25.226], [8.922, 4.787, 20.369], [3.19, 6.395, 25.226], [10.186, 1.144, 25.227], [2.906, 10.95, 23.241], [4.94, 9.251, 27.234], [6.687, 1.145, 25.226], [10.219, 1.574, 22.88], [0.949, 10.351, 23.332], [1.437, 1.192, 27.185], [6.692, 6.394, 25.223], [6.693, 3.673, 25.423], [3.188, 10.398, 26.811], [6.153, 10.599, 17.414], [7.458, 4.49, 17.267], [8.185, 7.97, 13.697], [3.033, 6.47, 16.395], [8.079, 9.084, 15.212], [3.008, 5.402, 17.888], [2.301, 7.554, 15.297], [9.295, 2.315, 16.645], [9.838, 6.01, 13.092], [8.866, 0.789, 18.702], [7.667, 6.984, 16.028], [0.749, 6.978, 14.972], [10.199, 3.744, 22.476], [5.387, 8.542, 20.655], [6.602, 6.97, 18.582], [9.275, 6.488, 18.136], [9.859, 7.601, 13.816], [0.268, 2.679, 18.83], [7.693, 2.964, 16.357], [1.267, 3.625, 16.077], [0.795, 1.405, 21.071], [8.526, 3.83, 21.703], [4.921, 9.101, 12.576], [2.909, 1.482, 16.028], [6.504, 1.738, 16.846], [8.052, 3.859, 9.757], [2.738, 1.588, 18.907], [3.701, 3.913, 17.252], [10.376, 6.757, 21.505], [7.245, 9.396, 16.81], [8.751, 2.188, 21.121], [6.123, 10.543, 19.107], [7.73, 6.218, 17.459], [0.708, 9.212, 20.853], [7.56, 3.26, 14.821], [1.608, 2.354, 19.947], [2.778, 3.182, 15.9], [8.068, 8.719, 20.297], [2.084, 8.478, 20.221], [3.416, 1.597, 21.602], [9.778, 8.873, 15.252], [6.723, 7.679, 20.212]]}, "notes_on_the_results": {"note": "This is one small cell. Its step scatters from cell to cell by 0.6 to 1.2 V, depending on the layer, so only the mean of many is a prediction. A state's shares are as the DFT code divides it among the atoms, and another division would give other shares. In 27 of the 111 cells in the mean, cutting 3 bonds or fewer would part the two films. The other 84 have a mean shift of −0.61 ± 0.08 V."}, "run_times": ["melt and quench of 2 cells with the learned potential PET-MAD, 64 runs (186 atoms): 2,496 to 8,073 s each on 4 vCPUs (AMD EPYC, Intel Xeon).", "r²SCAN relaxation, 127 runs (186 atoms): 136 to 1,476 s each on 16 vCPUs (AMD EPYC, Intel Xeon).", "HSE06 single point, 4 runs (186 atoms): 783 to 1,793 s each on 16 vCPUs (AMD EPYC, Intel Xeon)."]}